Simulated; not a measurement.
{"formula": "YNiCu11", "space_group": "C2/m", "property": "Bader charges", "method": {"name": "r²SCAN, with Bader's analysis of the density", "program": "our DFT code", "known_error": "In our tests on over 100 crystals, our DFT code's and VASP's mean charges of an element differed by 0.01 e in the median, and by about 0.3 e at most, in perchlorates, where our DFT code's match a calculation with all the electrons."}, "notes": ["Sites are numbered by element in the order of the structure's list, and are given only where an element's atoms differ by 0.05 e or more.", "A Bader charge is not an oxidation state: in a salt it's usually smaller, and in an alloy it also counts how the atoms share the space.", "Our own script averages the atoms' charges, and gives any maximum of the density on a bond between two like atoms of a non-metal or metalloid to those atoms.", "Electrons between the atoms, as in an electride, count as an atom's unless the density has a maximum there."], "values": {"mean_charges_e": {"Y": 1.78, "Ni": -0.28, "Cu": -0.14}, "charges_of_unlike_sites_e": {"Cu1": -0.16, "Cu2": -0.18, "Cu3": -0.2, "Cu4": -0.05}, "mean_basin_volumes_Å3": {"Y": 14.4, "Ni": 12.3, "Cu": 12.7}}, "structure": {"cell": {"a": 4.776, "b": 11.832, "c": 6.327, "beta": 111.51}, "sites": [["Y", "2a", 0, 0, 0], ["Ni", "2c", 0, 0, 0.5], ["Cu", "2d", 0, 0.5, 0.5], ["Cu", "4e", 0.25, 0.25, 0], ["Cu", "8j", 0.1127, 0.3883, 0.2247], ["Cu", "8j", 0.1711, 0.1764, 0.3569]], "relaxed_in": "r²SCAN", "starting_structure": "a calculated one from the Alexandria database"}, "ground_state": {"method": "r²SCAN", "program": "our DFT code", "energy_above_hull_meV_per_atom": 22, "magnetic_order": "none"}, "run_times": {"this_property": ["Our DFT code, r²SCAN single point with Bader charges (13 atoms, 640 k-points): 37 s on 16 vCPUs (AMD EPYC)."]}}